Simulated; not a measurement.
{"formula": "Cu2ZnSnS4", "space_group": "I-4", "property": "a calculation that gave no result", "of": "the paramagnet's gap, local moments and mass enhancement, from its d electrons' repulsion", "method": {"name": "DFT+DMFT, starting from the crystal as relaxed in r²SCAN", "program": "Quantum ESPRESSO 7.5", "settings": {"double_counting": "fixed", "kelvin": 600, "anion_u": true}, "in_general": "Dynamical mean-field theory solves open d shells' density–density repulsion by quantum Monte Carlo, without magnetic order, spin–orbit coupling or correlations between atoms. It starts from DFT, with a fixed U lowering anions' p levels. U is from linear response (±0.5 eV), and J 70% of the atom's. Gaps are mostly within 1 eV of measurement (Fe₂O₃'s is nearly doubled), γ within about threefold. Some Mott insulators stay metallic. Its bands are r²SCAN's, or PBEsol's if that loop fails, lets a d count run away or loses a high spin. In our tests its gaps on r²SCAN's and PBEsol's bands differed by up to about 0.8 eV, either way. On r²SCAN's its γ was lower in 9 of 10 metals, typically by 15%, and so further below measurement in 8. On r²SCAN's bands over a third of the high-spin oxides of Mn, Fe and Co didn't settle, and so got no values. On PBEsol's, the fluoride MnF₂'s gap is 2 to 4 eV too narrow. Quantum ESPRESSO gives the bands and U. TRIQS gives the orbitals and lattice sums, and w2dynamics the Monte Carlo, which TRIQS repeats. Our own scripts run the loop, fit the self-energy, and derive gaps, masses and γ."}, "notes": ["Its times may leave out other runs that it had begun."], "structure": {"cell": {"a": 5.414, "c": 10.823}, "sites": [["Cu", "2a", 0, 0, 0], ["Cu", "2c", 0, 0.5, 0.25], ["Zn", "2b", 0, 0, 0.5], ["Sn", "2d", 0, 0.5, 0.75], ["S", "8g", 0.2422, 0.2642, 0.3791]], "relaxed_in": "r²SCAN", "starting_structure": "a measured one from the Crystallography Open Database"}, "notes_on_the_results": {"notes": ["In PBEsol without spin, the d shells of Cu1 and Cu2 have under 0.25 states in the nearest 1.5 eV of the filled bands or of the empty ones. That is this method's cut-off, so it finds no open shell to correlate."]}, "run_times": {"this_calculation": ["Quantum ESPRESSO, PBEsol ground state with its orbital projections (8 atoms): 15 s on 16 vCPUs (AMD EPYC)."]}}